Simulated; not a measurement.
{"formula": "CuH", "space_group": "P6_3mc", "property": "the elastic constants, and the bulk, shear and Young's moduli", "method": {"name": "small strains, starting from the crystal as relaxed in PBE", "program": "our DFT code", "run_in": "PBE", "as_run": ["Our DFT code strained the relaxed crystal, in PBE."], "in_general": "The cell is strained slightly along each independent direction, its atoms are relaxed, and the elastic constants are read from the stresses, in the ground state's own method and magnetic order. The moduli are Hill's means for a dense polycrystal at 0 K. They say how a perfect crystal gives at first, and nothing of when it yields or breaks. Our DFT code, VASP or ABINIT gives the forces and stresses, and our own scripts fit the constants to them. Outside our DFT code they also relax the atoms, and they correct VASP's stress for its cutoff."}, "notes": ["Our DFT code strained the relaxed crystal, in PBE."], "structure": {"cell": {"a": 2.861, "c": 4.575}, "sites": [["Cu", "2b", "1/3", "2/3", 0], ["H", "2b", "1/3", "2/3", 0.3807]], "relaxed_in": "PBE", "starting_structure": "a measured one from the Crystallography Open Database"}, "values": {"bulk_modulus_in_GPa": 110, "shear_modulus_in_GPa": 33, "Young's_modulus_in_GPa": 90}, "notes_on_the_results": {"notes": ["Elastic constants in GPa (atoms relaxed under strains of about 1%, x along a and y in the plane of a and b): C₁₁ = 153, C₁₂ = 88.5, C₁₃ = 88.2, C₃₃ = 153, C₄₄ = 34.3.", "A polycrystal, by Hill's mean: bulk modulus 110 GPa, shear modulus 33.2 GPa, Young's modulus 90.4 GPa, Poisson's ratio 0.36."]}, "run_times": {"this_calculation": ["Our DFT code, PBE relaxation in a fixed cell for the elastic constants, 4 runs (4 atoms, 1,764 k-points, 3 steps): 4 to 9 s each on 4 vCPUs (AMD EPYC), summing to 26 s."]}}